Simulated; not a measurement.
{"formula": "Tl2BiInCl6", "space_group": "R3", "property": "spin–orbit splittings at the band edges", "method": {"name": "r²SCAN with spin–orbit coupling", "program": "dft", "known_error": "In our tests on 11 semiconductors with no atom heavier than tellurium, r²SCAN's split-off energies were typically 5% under the measured ones (in Carrier and Wei, arXiv:cond-mat/0403409), while its gaps are usually too narrow, and its spin splittings have had only one test against measurement (Sakano et al., arXiv:1205.3005)."}, "notes": ["The bands, and so the gap, were made self-consistent with spin–orbit coupling, with no atom moved.", "Coordinates of k are in the reciprocal axes of the conventional cell.", "The remaining notes are on the crystal's structure and ground state.", "Without spin–orbit coupling, the gap in r²SCAN+rVV10 of a compound of Pb, Bi or Po can be far wider than the real one, as it is in PbTe and Bi₂Te₃.", "With spin–orbit coupling a gap in r²SCAN+rVV10 is usually too narrow, so it needn't be nearer the real one than the gap without."], "caution": "The crystal's structure or ground state is in some doubt; see the notes after the results.", "structure": {"cell": {"a": 8.033, "c": 16.4}, "sites": [["Tl", "3a", 0, 0, 0], ["Tl", "3a", 0, 0, 0.4737], ["Bi", "3a", 0, 0, 0.7281], ["In", "3a", 0, 0, 0.2496], ["Cl", "9b", -0.0058, 0.3982, 0.4723], ["Cl", "9b", 0.0847, 0.6798, 0.2922]], "relaxed_in": "r²SCAN+rVV10", "starting_structure": "a calculated one from the Alexandria database"}, "values": {"r²SCAN_gap_without_the_coupling_eV": 2.35, "r²SCAN_gap_with_the_coupling_eV": 1.66, "valence_top_at": "near k = (0.02, 0.02, 0)", "conduction_bottom_at": "near k = (0.08, 0.08, 0)", "valence_spin_splitting_meV": 20, "valence_spin_splitting_coefficient_α_eV_Å": 0.31, "conduction_spin_splitting_meV": 250, "conduction_spin_splitting_coefficient_α_eV_Å": 1.1}, "ground_state": {"method": "r²SCAN+rVV10", "program": "dft", "energy_above_hull_meV_per_atom": 100, "magnetic_order": "none"}, "notes_on_the_results": {"notes": ["Without the coupling, neither edge is a threefold level that lies clear of the other bands, so no split-off energy is given.", "Spins at the valence edge: the band's two branches lie 20 meV apart. The edge lies 0.033 Å⁻¹ from Γ, where time reversal makes them meet, and 4.5 meV higher than the band there. Near Γ they part by 2αk, with a linear coefficient α of 0.31 eV Å across [0 0 1] and next to nothing along it. The spins mix Rashba's pattern with a radial one. Their component along any one axis makes up at most 50% of their squared length, with each direction of k weighted by its splitting squared. Rashba's pattern makes up 72% of the spins' squared length, with the same weights.", "Spins at the conduction edge: the band's two branches lie 247 meV apart. The edge lies 0.130 Å⁻¹ from Γ, where time reversal makes them meet, and 74 meV lower than the band there. Near Γ they part by 2αk, with a linear coefficient α of 1.12 eV Å across [0 0 1] and 0.14 along it. The spins mix Rashba's pattern with a radial one. Their component along any one axis makes up at most 49% of their squared length, with each direction of k weighted by its splitting squared. Rashba's pattern makes up 52% of the spins' squared length, with the same weights.", "The remaining notes are on the crystal's structure and ground state.", "The crystal's relaxation moved far from the starting structure."]}, "run_times": {"this_property": ["r²SCAN single point, 2 runs (10 atoms): 15 s (50 k-points) and 28 s (162 k-points) on 4 vCPUs (Intel Xeon).", "r²SCAN single point with band energies, 3 runs (10 atoms, 50 k-points): from 14 s (bands at 15 k-points) to 26 s (bands at 46 k-points) on 4 vCPUs (Intel Xeon), summing to 57 s.", "r²SCAN+SOC single point with band energies (10 atoms, 50 k-points, with a search for the band edges over many further k-points): 44 s on 16 vCPUs (Intel Xeon).", "Together these used 18 vCPU-minutes."]}}